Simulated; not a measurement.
{"property": "migration barrier, by several methods", "host": "ZnS", "host_structure": "zinc-blende", "defect": "interstitial Sb", "charge": -1, "unpaired_electrons": 0, "definition": "The highest point of the lowest path that was found on which the guest can travel without end in at least one direction, counted from the defect's lowest form (a form is a relaxed local minimum), at a fixed charge and spin. As for diffusion in equilibrium, the path needn't pass through that form, though a guest that starts there has to get out of it first. The guest may take a host atom's site while that atom stays beside it (within 3.3 Å for the lowest form, unless the path has a lower one, and about 4.7 Å on the way, or 0.3 Å more in the larger cell). It leaves out the energy to form the defect, and any trapping at others. That path is r²SCAN's, for travel in all three dimensions. A rough first look in r²SCAN tried the charges +3, +1, 0 and −1. This one was taken as the lowest of those over part of the gap. It needn't be the stable one at a given Fermi level.", "in_every_method": "The structures are r²SCAN's, in fixed supercells on the host's r²SCAN lattice, and the other methods' values are at those. A method shares the doubts of those that it builds on. There is no zero-point, thermal or spin–orbit term, and the two functionals have no added dispersion term. The values are for supercells with no spin polarisation, and a state with opposite moments on two parts of the defect can be lower. A charged cell has a uniform background, and no correction, which would nearly cancel in a barrier.", "check_against_measurements": "Only the two functionals were set against measurements of anything like this defect. The search can miss a lower form or path, which no later method would mend, and a measured barrier can include trapping or be along a harder direction.", "methods": [{"method": "r²SCAN", "program": "dft", "how": "Plane-wave PAW DFT, on the host's r²SCAN lattice, with the supercell fixed and all atoms free. Forms were relaxed from many starts and joined by climbing-image elastic bands, in r²SCAN at 420 eV, in 64 sites with 2×2×2 k-points. The search then went on from its low forms and hops in 216 sites with one mean-value k-point. In all it took 139 relaxations and 95 bands in r²SCAN. r²SCAN's barrier is from single points on the deciding structures, at 520 eV with 2×2×2 k-points. Those runs were made earlier, and aren't among the times below.", "known_error": "It missed 10 loosely measured barriers of interstitials, most in nitrides, by 0.43 eV on average (at worst 1.15 too low).", "doubts": ["Some of these results are doubtful; see the notes after them."], "barrier_eV": 0.47, "notes_on_the_results": {"doubts": ["In r²SCAN a form with the displaced host atom further from the guest, or the host further rearranged, lies up to 0.2 eV below the lowest compact form. It isn't the zero here, so the barrier may be too low by that much, or the defect may break up before it travels."]}}, {"method": "HSE06", "program": "dft", "how": "r²SCAN's value, plus the change from r²SCAN to HSE06 in self-consistent single points, in 64 sites at 520 eV with 2×2×2 k-points.", "known_error": "With its own structures it did about as well as r²SCAN on those.", "barrier_eV": 0.44}, {"method": "RPA+ on r²SCAN's orbitals", "program": "dft", "how": "r²SCAN's value, plus the change from r²SCAN to exact exchange with random-phase correlation and a local short-range correction, evaluated once on r²SCAN's orbitals. That is for the whole cell of 64 sites at 500 eV, without the cores' correlation, at the one k-point (½, ½, 0).", "known_error": "It wasn't checked on this sort of defect, and was no nearer than r²SCAN to other guests' measured barriers. Another k-point moved its change by up to 0.24 eV in a test with a small gap, and by 0.03 or less in four others.", "barrier_eV": 0.46, "each_run_with_its_scf": ["33.0 minutes on 32 vCPUs, with 20 GiB", "28.8 minutes on 32 vCPUs, with 20 GiB"]}, {"method": "RPA+ on HSE06's orbitals", "program": "dft", "how": "HSE06's value, plus the change from HSE06 to exact exchange with random-phase correlation and a local short-range correction, evaluated once on HSE06's orbitals. That is for the whole cell of 64 sites at 500 eV, without the cores' correlation, at the one k-point (½, ½, 0).", "known_error": "It wasn't checked on this sort of defect, and was no nearer than r²SCAN to other guests' measured barriers. Other k-points moved its change by up to 0.05 eV in five hops in Si and Ge.", "barrier_eV": 0.46, "each_run_with_its_scf": ["13.2 minutes on 32 vCPUs, with 26 GiB", "26.3 minutes on 32 vCPUs, with 26 GiB"]}, {"method": "CCSD(T) embedded in RPA+", "program": "dft", "how": "The value in RPA+ on HSE06's orbitals, plus the change when coupled cluster with singles, doubles and perturbative triples replaces it for a region around the defect, in the same cell and at the same k-point. It keeps about 8 to 11 virtual natural orbitals for each occupied one, with an MP2 correction for more. The rest of the crystal stays in RPA+.", "known_error": "It wasn't checked on this sort of defect, and was no nearer than r²SCAN to other guests' measured barriers. A larger region or more virtual orbitals moved it by up to 0.03 eV in five simple closed-shell hops.", "why_null": "It wasn't run, since a region of whole shells, with all the nearest neighbours of the atoms that change, would have over about 48 occupied orbitals, the limit that was set for these machines' memory.", "barrier_eV": null}], "structures": {"about": "r²SCAN's places in the smaller cell, in Å, of the atoms near the change, at the minimum and then at the saddle, where like atoms are paired by nearness. The saddle needn't lie beside the minimum, so the arrows needn't show a single hop, and an atom's periodic image may be nearer to the guest than the place that is shown.", "unit_cell_ang": [[5.389, 0.0, 0.0], [0.0, 5.389, 0.0], [0.0, 0.0, 5.389]], "supercell_ang": [[0.0, -10.778, 0.0], [-10.778, 0.0, 0.0], [0.0, 0.0, -10.778]], "atoms": ["Sb 0.00 0.00 0.00 → -0.19 -1.10 -0.95", "S -0.58 2.23 0.58 → -0.08 0.76 0.91", "S -0.40 -2.50 -2.31 → -0.08 -2.96 -2.81", "Zn -2.13 2.01 2.13 → -1.84 1.73 1.87", "Zn -1.78 -3.81 -3.59 → -1.84 -3.92 -3.78", "Zn 0.97 -1.17 -3.65 → 0.99 -1.04 -3.61", "Zn 1.35 1.70 -1.34 → 0.99 1.56 -1.01", "Zn 1.06 -1.15 1.93 → 0.99 -1.16 1.70", "Zn 0.93 -3.84 -0.93 → 0.99 -3.75 -0.89", "Zn -1.93 -1.15 -1.06 → -2.60 -1.10 -0.95", "Zn -1.67 4.01 -0.83 → -1.71 4.29 -0.95", "Zn 0.83 4.01 1.68 → 0.95 4.28 1.74", "S -3.48 3.09 0.45 → -3.10 2.96 0.39", "S -0.45 3.09 3.48 → -0.39 3.02 3.17", "S -0.29 2.97 -2.49 → -0.39 2.93 -2.30", "S 2.50 2.97 0.30 → 2.33 2.98 0.38", "S -0.38 -5.02 -4.95 → -0.39 -5.22 -5.07"]}, "run_times": ["r²SCAN single point, in the DFT code, 2 runs (65 atoms): 12 to 15 s each on 16 vCPUs (AMD EPYC).", "HSE06 single point, in the DFT code, 2 runs (65 atoms): 69 to 96 s each on 16 vCPUs (AMD EPYC).", "RPA+ single point on r²SCAN's orbitals, in the DFT code, 2 runs (65 atoms): 1,726 to 1,982 s each on 32 vCPUs (Intel Xeon).", "RPA+ single point on HSE06's orbitals, in the DFT code, 2 runs (65 atoms): 792 to 1,580 s each on 32 vCPUs (AMD EPYC, Intel Xeon)."]}